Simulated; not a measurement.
{"formula": "CrWO4", "space_group": "Cmmm", "property": "magnetic ordering temperature, exchange couplings and magnons", "method": {"name": "r²SCAN+U (U = 1 eV on Cr and 3 eV on W) fit to collinear orders' energies, with a classical Monte Carlo", "program": "The DFT code and UppASD 6.0.2", "known_error": "On oxides and fluorides with a U it was mostly too low, and came within a quarter of the measured ordering temperature for 7 of 9 in our first test but only 1 of 11 in a second, where it gave 0.1 to 2 times the measured one, and it was far too high for a ferromagnetic iodide."}, "notes": ["The couplings are from the energies of collinear orders, with the relaxed crystal held. 40 runs were made, in cells of up to 24 atoms. The k-meshes have 250 to 900 points.", "The Curie–Weiss temperature is much rougher than an ordering temperature, and can have the wrong sign where couplings compete.", "A coupling's neighbours are the number of such pairs that an atom of its first site has, on average.", "With a U the couplings and magnons may still be too strong. Classical spins order too low, which can hide that in the temperature.", "The values leave out spin–orbit coupling.", "The remaining notes are on the crystal's structure and ground state.", "The gap in r²SCAN+U may be too narrow, but a U on Mo or W can also open a gap in a crystal that is really a metal.", "The magnetic orders were compared without spin–orbit coupling, which is strong on W, and can change which is lowest.", "r²SCAN+U can choose the wrong magnetic order, or give one to a crystal that really has none."], "caution": "The crystal's structure or ground state is in some doubt; see the notes after the results.", "structure": {"cell": {"a": 6.367, "b": 6.479, "c": 3.108}, "sites": [["Cr", "2a", 0, 0, 0], ["W", "2c", 0.5, 0, 0.5], ["O", "4h", 0.1997, 0, 0.5], ["O", "4i", 0, 0.305, 0]], "relaxed_in": "r²SCAN+U (U = 1 eV on Cr and 3 eV on W)", "starting_structure": "a calculated one from the Materials Project"}, "values": {"curie_temperature_K": 120, "mean_field_temperature_K": 183, "curie_weiss_temperature_K": 128, "model_keeps_the_order": true, "magnon_bandwidth_meV": 140, "spin_wave_stiffness_meV_Å2": 52, "exchange_stiffness_pJ_per_m": 1.3, "mean_spins_with_what_they_induce_μB": {"Cr": 3.0, "W": 1.0}, "chief_couplings": [{"pair": "Cr–Cr", "distance_Å": 3.11, "neighbours": 2, "J_meV": 4.4}, {"pair": "Cr–Cr", "distance_Å": 4.54, "neighbours": 4, "J_meV": 0.14}, {"pair": "Cr–Cr", "distance_Å": 5.5, "neighbours": 8, "J_meV": -0.16}, {"pair": "Cr–Cr", "distance_Å": 6.22, "neighbours": 2, "J_meV": -0.43}, {"pair": "Cr–Cr", "distance_Å": 6.37, "neighbours": 2, "J_meV": -0.7}, {"pair": "Cr–Cr", "distance_Å": 6.48, "neighbours": 2, "J_meV": -0.47}, {"pair": "Cr–Cr", "distance_Å": 7.09, "neighbours": 4, "J_meV": -0.42}, {"pair": "W–W", "distance_Å": 3.11, "neighbours": 2, "J_meV": -2.8}, {"pair": "W–W", "distance_Å": 6.22, "neighbours": 2, "J_meV": -1.4}, {"pair": "W–W", "distance_Å": 6.48, "neighbours": 2, "J_meV": -3.3}, {"pair": "W–W", "distance_Å": 7.19, "neighbours": 4, "J_meV": -0.15}, {"pair": "Cr–W", "distance_Å": 3.54, "neighbours": 4, "J_meV": 3.1}, {"pair": "Cr–W", "distance_Å": 3.59, "neighbours": 4, "J_meV": 9.8}, {"pair": "Cr–W", "distance_Å": 5.68, "neighbours": 4, "J_meV": 0.25}]}, "ground_state": {"method": "r²SCAN+U", "program": "dft", "energy_above_hull_meV_per_atom": 0, "magnetic_order": "ferromagnetic"}, "notes_on_the_results": {"notes": ["They are fitted to E = −Σ J e·e over pairs of unit vectors, so a positive J favours parallel spins. There are 22 couplings, out to 7.4 Å, which take in those of longer bonds. Of the couplings, 8 are too small to tell from none, and taken as none. The fit misses the energies by 0.08 meV per spin, where those energies span 53 meV per spin.", "All of one atom's couplings add up to: Cr +55.9, W +36.9 meV.", "In the model this order is stable against every small turn, so no spiral, canting or other order lies lower.", "The magnons are from linear spin-wave theory without anisotropy. Their stiffness is the geometric mean of three principal values that run from 30 to 120 meV Å².", "With the same couplings, quantum spins that all had one S would have mean-field and Curie–Weiss temperatures (S + 1)/S times as large as these classical ones. But the model's moments differ in size, and if the real spins do too, no such factor holds.", "The remaining notes are on the crystal's structure and ground state.", "Two compounds that might be among its lowest competing phases, W₈O₂₁ (from the Materials Project, space group Pbam, with 116 atoms in its primitive cell) and W₂₅O₇₃ (from the Materials Project, space group P2/c, with 196 atoms in its primitive cell), went uncalculated, so the energy above the hull may be too low.", "An estimate puts this formula's other structure higher. It rests on a stored DFT result in the DFT code's r²SCAN+U.", "A U works against bonds between atoms of Mo or W, and favours moments in their place: in our tests with r²SCAN, it removed the pairs of MoO₂'s measured structure, and took the real La₂Mo₂O₇ from 9 to 67 meV per atom above the hull. Here such atoms have moments and lie near enough to bond, so those moments, the structure and any gap may be false, and the crystal may seem more stable than it is."]}, "run_times": {"this_property": ["r²SCAN+U single point, 40 runs (spin-polarised): from 10 s (6 atoms, 900 k-points) to 65 s (24 atoms, 250 k-points) on 16 vCPUs (Intel Xeon), summing to 14 min.", "UppASD, classical Heisenberg Monte Carlo temperature scan with the model's ground state and spin waves (2 spins and 29 couplings per cell, supercells of some thousands of spins): 20 s on 16 vCPUs (AMD EPYC).", "Together these used 3.8 vCPU-hours."]}}